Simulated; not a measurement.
{"series": "Knocking atoms off bare Al(100), then modified (added F: 12 in the cell, or 9.4 per nm²), along the normal", "what_changes": "the kicked atoms", "about": "These values are gathered from the members' own records, and the series may have further members that aren't given here. A pair of members is compared in the methods that have both. The methods disagree on it if two put it in opposite orders, each by more than any stated margin, and it's otherwise too close to tell if one is within that margin. Signs are counted likewise. A percentage is null where the mean size is within the margin. Agreement between methods doesn't show that they're right.", "quantities": [{"quantity": "the least kick that takes it off, in eV", "methods_and_checks": ["Molecular dynamics in r²SCAN in VASP, on few k-points, with each threshold found to within 3%. Where surfaces are compared, each has one site, chosen for its few bonds to the host, and beside a foreign atom if any is. It needn't be the easiest site. A group's atoms all get the same velocity, and the threshold for a recoil of just one of them could be quite different. A sample was searched again in other functionals. Three thresholds in r²SCAN were checked against electron-beam damage. A threshold's largest part is the energy to free an atom, which was checked by 24 elements' cohesive energies, without zero-point or spin–orbit terms. In r²SCAN those are a mean of 0.36 eV (6%) off, and the differences between elements 0.51 eV (25%), of which 94% have the right sign. The three thresholds meet the marks that were set beforehand, but those differences miss theirs, of 20%, so a comparison between elemental solids is rough."], "members": [{"member": "AlF from atom 73, with 4 bonds to F", "note": "AlF₂ leaves. Its own record lists doubts.", "r²SCAN": 10.4}, {"member": "F from atom 85, with 1 bond to Al", "r²SCAN": 8.33, "PBEsol": 8.38, "RPBE": 7.85}]}, {"quantity": "the frozen removal energy, in eV", "methods_and_checks": ["In VASP, on few k-points. The energy to take the kicked atoms far away with every atom frozen, theirs and the slab's, as single points on the r²SCAN structure. The slab and the free atoms are each neutral, and each the lowest that a few starting spins led to. The other methods start from r²SCAN's electronic states, and only rVV10 has long-range dispersion. Nothing relaxes, so it's more than a desorption energy. It can't be measured."], "members": [{"member": "AlF from atom 73, with 4 bonds to F", "note": "Its own record lists doubts.", "r²SCAN": 7.38, "r²SCAN+rVV10": 7.57, "PBEsol": 6.77, "RPBE": 5.72}, {"member": "F from atom 85, with 1 bond to Al", "r²SCAN": 7.16, "r²SCAN+rVV10": 7.18, "PBEsol": 7.35, "RPBE": 6.85}], "agreement": {"margin": 0.1, "all methods": {"on_each_member's_sign": {"agree": 2, "disagree": 0}, "on_each_pair's_order": {"agree": 0, "disagree": 1}}, "r²SCAN+rVV10 against r²SCAN": {"on_each_member's_sign": {"agree": 2, "disagree": 0}, "on_each_pair's_order": {"agree": 1, "disagree": 0}, "mean_difference": 0.105, "mean_absolute_difference_as_percent_of_the_mean_size": 1.4, "mean_absolute_difference_in_changes_between_members_as_percent_of_their_mean_size": 77.3}, "PBEsol against r²SCAN": {"on_each_member's_sign": {"agree": 2, "disagree": 0}, "on_each_pair's_order": {"agree": 0, "disagree": 1}, "mean_difference": -0.21, "mean_absolute_difference_as_percent_of_the_mean_size": 5.5, "mean_absolute_difference_in_changes_between_members_as_percent_of_their_mean_size": 363.6}, "RPBE against r²SCAN": {"on_each_member's_sign": {"agree": 2, "disagree": 0}, "on_each_pair's_order": {"agree": 0, "disagree": 1}, "mean_difference": -0.985, "mean_absolute_difference_as_percent_of_the_mean_size": 13.5, "mean_absolute_difference_in_changes_between_members_as_percent_of_their_mean_size": 613.6}}}]}